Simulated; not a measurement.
{"material": "amorphous In₁₆As₇Se₅₅Te₂₂", "nominal_atomic_percent": {"As": 7.0, "In": 16.0, "Se": 55.0, "Te": 22.0}, "how_its_cells_were_made": "A learned potential (a NEP) cooled 6 melts of about 101 atoms (starting temperature 1200 K) at 0.7 K/ps, under 0.3 GPa, and another, PET-MAD, annealed them. VASP, in r²SCAN+rVV10 without spin, then relaxed each glass's atoms and volume at 0 K. The melts were cooled under a load, which was chosen to bring six trial glasses near their measured densities. So fast a quench leaves more disorder than a real glass has, and the composition may really crystallise or unmix.", "remarks": ["Some of these results are doubtful; see the notes after them."], "cell": "Number 1 of 5. One cell's values scatter about the glass's.", "atoms_in_the_cell": {"As": 7, "In": 17, "Se": 57, "Te": 23}, "structure": {"method": "A learned potential's quench, last relaxed in r²SCAN+rVV10 by our DFT code.", "cubic_cell_side_angstrom": 14.686, "positions_angstrom": {"As": [[7.31, 8.77, 2.1], [1.58, 11.51, 1.6], [3.37, 12.65, 4.01], [8.21, 2.72, 0.34], [9.74, 14.2, 11.55], [4.23, 7.57, 0.73], [2.29, 0.65, 7.39]], "In": [[6.13, 5.48, 5.75], [6.55, 0.63, 2.87], [3.65, 7.59, 8.01], [5.17, 11.56, 0.27], [4.49, 8.43, 11.5], [2.84, 6.67, 4.53], [9.79, 4.79, 11.4], [0.61, 9.41, 6.69], [5.59, 14.3, 6.52], [8.95, 3.37, 4.15], [0.54, 8.67, 10.8], [12.24, 3.05, 5.74], [1.72, 5.06, 1.1], [6.74, 6.15, 9.71], [9.6, 4.29, 7.8], [6.91, 11.76, 4.03], [5.25, 4.17, 2.11]], "Se": [[1.18, 6.93, 12.61], [14.4, 5.38, 11.58], [10.31, 7.23, 1.73], [14.28, 8.25, 4.37], [7.81, 14.07, 5.12], [4.01, 5.26, 14.43], [8.26, 10.04, 0.29], [9.11, 10.82, 7.3], [0.19, 10.21, 0.04], [3.48, 9.17, 13.73], [6.99, 13.0, 1.71], [6.88, 3.68, 8.42], [3.66, 5.14, 6.65], [2.68, 3.33, 2.83], [11.67, 8.2, 7.22], [2.11, 7.56, 1.92], [9.16, 1.5, 2.23], [12.64, 8.31, 10.78], [3.96, 10.0, 9.51], [4.8, 11.84, 5.82], [9.41, 6.45, 9.44], [14.19, 13.01, 8.25], [11.21, 0.66, 13.09], [13.91, 5.06, 0.54], [0.94, 7.54, 8.46], [9.87, 2.03, 6.3], [5.28, 6.5, 3.48], [4.14, 6.11, 10.35], [1.41, 11.09, 11.23], [1.94, 1.97, 13.76], [6.29, 2.93, 4.38], [8.76, 5.65, 5.55], [1.25, 12.71, 5.18], [2.85, 12.87, 0.08], [7.1, 8.24, 11.6], [11.57, 4.41, 3.58], [6.32, 7.67, 7.5], [5.13, 9.91, 2.35], [8.24, 9.57, 4.19], [3.04, 9.0, 5.67], [11.14, 5.48, 13.39], [11.14, 13.79, 9.62], [5.32, 1.07, 11.85], [10.25, 2.63, 10.04], [14.31, 2.27, 13.44], [5.89, 1.95, 0.58], [12.37, 4.85, 7.62], [7.27, 4.35, 12.23], [4.07, 0.28, 4.15], [10.16, 12.19, 12.82], [12.93, 11.97, 3.42], [4.44, 1.54, 7.81], [2.66, 2.82, 10.57], [0.26, 5.99, 4.71], [7.88, 4.88, 1.37], [6.3, 11.91, 12.6], [14.03, 1.28, 5.46]], "Te": [[6.6, 10.43, 8.47], [7.15, 6.59, 13.7], [4.7, 13.32, 11.21], [0.95, 4.42, 9.51], [12.79, 3.11, 1.72], [11.7, 8.44, 4.74], [9.83, 7.72, 13.96], [6.92, 13.29, 9.14], [2.59, 1.05, 1.4], [12.93, 3.04, 9.53], [14.3, 11.85, 12.9], [9.46, 13.3, 7.49], [1.71, 11.98, 7.67], [1.6, 0.57, 10.02], [14.65, 13.47, 2.22], [1.26, 2.76, 6.29], [11.08, 11.31, 1.78], [9.56, 10.44, 11.1], [12.25, 8.9, 1.06], [12.24, 10.73, 10.25], [12.65, 10.72, 7.36], [13.41, 0.6, 11.63], [7.31, 2.0, 10.37]]}}, "density": {"method": "The volume that VASP's r²SCAN+rVV10 gave after the learned potential's quench.", "known_error": "It was about 4% under the measured density in 32 chalcogenide glasses and films.", "g_per_cm3": 5.2}, "thermal_conductivity": {"method": "Calculated by the harmonic theory of Allen and Feldman, in r²SCAN+rVV10 without spin, by our plane-wave PAW DFT code. That relaxed the cell's atoms again at its volume, to 0.003 eV/Å, and found its force constants by perturbation theory, at 300 eV and Γ. They were interpolated to 4×4×4 wavevectors, with the long-ranged forces of the Born charges. A mode's diffusivity sums its couplings to the others by the heat flux, and we gave that sum's delta function a Gaussian's standard deviation of 0.34 meV, which is four spacings of the lower half of the modes. The modes have Bose–Einstein statistics, and the structure is frozen at every temperature. Anharmonicity, the long free paths of sound waves, any electrons' heat and a film's interfaces are left out.", "known_error": "It usually reads low, and it failed its check on changes. For about 35 chalcogenide glasses and films at room temperature, it gave a median of about 0.75 of the measured value, and 0.6 to 1.15 for eight in ten. Most bulk selenides read about 0.7, as did Ge₂Sb₂Te₅, the best-measured film, while one laboratory's films and two Te-rich glasses mostly read high. It followed the changes among bulk Ge–Ga–Se glasses, but among like tellurides it did worse than assuming none. Other temperatures are unchecked, and many such glasses soften or crystallise below 600 K.", "at_300_k_w_per_m_k": 0.161, "along_x_y_and_z_at_300_k_w_per_m_k": [0.171, 0.149, 0.163], "by_temperature_w_per_m_k": {"100 K": 0.147, "150 K": 0.155, "200 K": 0.159, "250 K": 0.16, "300 K": 0.161, "400 K": 0.162, "500 K": 0.162, "600 K": 0.163}}, "dielectric_response": {"method": "Perturbation theory in r²SCAN+rVV10 by our DFT code, on one shifted k-point, with the ions' part from the harmonic modes at Γ. One soft mode can dominate that part in a cell.", "known_error": "These weren't checked against measurements, and defect levels in a quenched cell's gap can inflate them. In 99 chalcogenide cells the electronic constant was a median 6% above that of a method in VASP, and the static one 9%. In this cell, the program warned that the k-points may be too few for this response.", "electronic_dielectric_constant": 11.1, "static_dielectric_constant": 26.6, "mean_born_charges_e": {"As": 1.71, "In": 3.33, "Se": -1.7, "Te": 1.22}}, "notes_on_the_results": {"remarks": ["1 of the 6 melts ended with crystallites or stacked layers, and is left out."]}, "run_times": ["r²SCAN+rVV10 relaxation, perturbation theory with a field and Allen–Feldman sums in our DFT code (104 atoms): 3,675 s on 16 vCPUs (AMD EPYC)."]}